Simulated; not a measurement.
{"formula": "RbKNa2S2", "space_group": "P4mm", "property": "lattice thermal conductivity", "of": {"temperature_K": 600}, "method": {"name": "the phonons' Boltzmann equation with three-phonon, four-phonon and isotope scattering, and wave-like tunnelling between branches, on forces from r²SCAN+rVV10", "program": "The DFT code, phono3py 4.13 and FourPhonon 1.3, with our own scripts for the force constants", "known_error": "In our tests near 300 K, some in PBEsol, crystals that were too anharmonic for this method or had imaginary modes came out at 0.3 to 4 times the measured value."}, "notes": ["Rb and K are ordered here on sites with like surroundings, over which a real sample may mix them at random. The conductivity is the ordered model's. Scattering by disorder is left out, so the disordered alloy's may be several times lower, above all where it mixes unlike masses.", "An element's sites are numbered in the order in which the structure lists them.", "Wavevectors q are in the reciprocal axes of the conventional cell.", "The remaining notes are on the crystal's structure and ground state.", "The gap in r²SCAN+rVV10 is typically 20 to 30% too narrow, by our tests."], "caution": "Some of these results are doubtful; see the notes after them.", "values": {"conductivity_W_per_m_K": null}, "structure": {"cell": {"a": 4.61, "c": 7.435}, "sites": [["Rb", "1a", 0, 0, 0], ["K", "1b", 0.5, 0.5, 0.2956], ["Na", "2c", 0.5, 0, 0.6475], ["S", "1a", 0, 0, 0.437], ["S", "1b", 0.5, 0.5, 0.8594]], "relaxed_in": "r²SCAN+rVV10", "starting_structure": "a calculated one from the Open Quantum Materials Database"}, "ground_state": {"method": "r²SCAN+rVV10", "program": "dft", "energy_above_hull_meV_per_atom": 9, "magnetic_order": "none"}, "notes_on_the_results": {"notes": ["The conductivity isn't settled, since in displacements as large as thermal motion's at 600 K the cubic forces are 34.4% of the harmonic ones, and we trust force constants of the lattice at rest only up to 30%. The fitted force constants give no imaginary phonon.", "Its phonons' widths are on average 8.5% of their frequencies, where we trust this perturbation theory only up to 8%. Without four-phonon scattering, whose calculated rates are unsure once they are so high, the mean width would be 5.4%. The solution itself came to 0.91 W/(m K), as a mean over directions. That and the figures below may be far off, and count as no values. In our tests, crystals that were too anharmonic mostly came out at 0.4 to 0.9 times their measured conductivities, but CuI at 4 times. The force constants were fitted to the forces in 156 randomly displaced supercells, with Born charges found by perturbation theory with r²SCAN.", "By direction, the solution came to 1.01 W/(m K) in the plane of a and b, and 0.71 along c.", "The heat capacity is 1.55 MJ/(m³ K). In displacements as large as classical thermal motion's, the cubic forces are 34% of the harmonic ones. The strongest bonds set that figure, which says little of a loosely held atom. Over all the modes, most of which carry little heat, the phonons' widths are on average 8.5% of their frequencies, and would be 5.4% without four-phonon scattering. Four-phonon collisions make 22% of the scattering of those that carry the heat.", "Half of the heat is carried by phonons below 45 cm⁻¹, and nine tenths below 167, in a spectrum that reaches 284. Half is carried by free paths of over 6.6 nm, in modes that hold 1.2% of the heat capacity. Half is carried by phonons that are faster than 2.1 km/s, and half by those that live longer than 2.9 ps. These medians follow whichever modes still carry the heat, so more scattering can raise them.", "By frequency, in steps of 20 cm⁻¹ from zero, the shares of the heat are 15, 29, 22, 7, 5, 5, 4, 3, 3 and 2%, with 5% above 200. By branch, counted from the lowest at each wavevector, the first 6 carry 25, 22, 23, 2, 3 and 2%, and the other 12 together 23%.", "These are the 8 modes with the largest shares of the heat on this mesh of 2,025 wavevectors, each with its number of equivalent wavevectors, its frequency, speed and lifetime, and their joint share: branch 3 at q = (1/15, 0, 0), ×4, 22 cm⁻¹, 4.4 km/s, 17 ps, 4.3%; branch 1 at q = (1/15, 0, 1/9), ×8, 16 cm⁻¹, 2.2 km/s, 30 ps, 3.5%; branch 3 at q = (1/15, 0, 1/9), ×8, 29 cm⁻¹, 4.2 km/s, 6.9 ps, 2.8%; branch 1 at q = (1/15, 0, 0), ×4, 11 cm⁻¹, 2.3 km/s, 37 ps, 2.5%; branch 3 at q = (0, 0, 1/9), ×2, 20 cm⁻¹, 4.0 km/s, 22 ps, 2.5%; branch 2 at q = (1/15, 1/15, 0), ×4, 20 cm⁻¹, 2.8 km/s, 22 ps, 2.0%; branch 2 at q = (1/15, 1/15, 1/9), ×8, 22 cm⁻¹, 2.6 km/s, 12 ps, 1.7%; branch 2 at q = (1/15, 0, 1/9), ×8, 16 cm⁻¹, 2.4 km/s, 11 ps, 1.5%. The modes nearest Γ also stand for the longer waves that the mesh misses, so their shares, and those of the lowest frequencies, depend on the mesh. The four-phonon rates are sampled at random, so the lifetime and share of a mode that is scattered mostly that way can be far off.", "It would be 25% higher without four-phonon scattering, the same with one isotope of each element, and the same by relaxation times, which treat every collision as resisting the flow. Tunnelling between modes gives 22% of it, or 0.20 W/(m K), which is left out of the shares of the heat above. Our own correction for the longest sound waves, which phono3py's mesh samples poorly, gives 9% of the conductivity. In grains of 100 nm, whose walls scatter every phonon, it is 0.80 W/(m K), or 88% as much. That includes 0.20 W/(m K) of tunnelling, which was calculated again with the walls' scattering added to the modes' widths. Of the heat in those grains, tunnelling aside, half is carried below 49 cm⁻¹ and nine tenths below 174, and the lowest three branches carry 66%. With tunnelling, the conductivity within such a grain is 0.90 W/(m K) along a, 0.90 along b and 0.61 along c. Tunnelling isn't calculated again for the mean values without four-phonon scattering and with one isotope of each element, but is held at 0.20 W/(m K).", "By the fitted force constants, the lowest optical mode at Γ is 80 cm⁻¹, moving the atoms mostly perpendicular to c, with 55% of its kinetic energy on Rb and 32% on K; and the lowest mode of the waves that double the cell, at Z, is 36 cm⁻¹, moving the atoms mostly perpendicular to c, with 44% of its kinetic energy on Rb, 31% on S (16% on S2 and 15% on S1) and 23% on Na. Under 40 cm⁻¹ the fit can be off by tens of cm⁻¹, and can hide a weak instability. A mode can be low because its atoms are heavy, so these shares needn't show which atom is held most loosely.", "At 600 K its phonons are strongly damped. Heat then also shifts their frequencies, which is left out, and can change the value by a third or more.", "A separate calculation of its harmonic spectrum, by frozen waves, found no imaginary mode at its own wavevectors."]}, "run_times": {"this_property": ["Drawing of randomly displaced supercells: 1 s on 4 vCPUs (AMD EPYC).", "r²SCAN+rVV10 single point, 74 runs: from 3 s (30 atoms, 8 k-points) to 13 s (30 atoms, 3×3×3 k-mesh) on 16 vCPUs, summing to 8.3 min.", "r²SCAN+rVV10 single point, 86 runs: from 6 s (18 atoms, 12 k-points) to 24 s (24 atoms, 12 k-points) on 4 vCPUs, summing to 19 min.", "r²SCAN DFPT permittivity and Born charges with their ground state (6 atoms, 75 k-points, further k-points of its own for the field's response): 10 s on 4 vCPUs (AMD EPYC).", "phono3py and FourPhonon, phonon Boltzmann transport with three-phonon scattering and randomly sampled four-phonon processes, after a fit of force constants to given forces (6 atoms, 2,025 three-phonon q-points): 4.2 min on 16 vCPUs (AMD EPYC).", "Together these used 4.6 vCPU-hours."]}}